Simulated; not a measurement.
{"formula": "CoPt3", "space_group": "Pm-3m", "property": "shifts of the vibrations at Γ with pressure", "method": {"name": "harmonic modes at Γ, from force constants by displacements in r²SCAN, in cells with 2% less and more volume, with the shape and atoms relaxed, in the same magnetic order", "program": "The DFT code, with our own scripts for the modes and their slopes", "known_error": "In our only test on a metal, Sb, the slope was nearly twice the measured one, while in 14 insulators without moments, half of 62 measured slopes, all under 10 cm⁻¹ per GPa, were met within 0.4."}, "notes": ["A Grüneisen parameter is −d ln ν/d ln V, and a slope is that times the frequency over the bulk modulus, both at zero pressure and 0 K.", "In our tests, two codes' Grüneisen parameters differed by up to 0.15 for lines above 170 cm⁻¹, and mostly by up to 0.4 for those from 90 to 150, and none under 90 was compared. For a line near 90 cm⁻¹ that pressure softens fast, they were −5.9 and −4.4.", "The k-points can move a metal's low modes far: in our tests a denser mesh raised one by half in one metal, and made a large imaginary one real in another.", "The values leave out spin–orbit coupling.", "The remaining notes are on the crystal's structure and ground state.", "r²SCAN can give a metal moments that are too large, or that the real one lacks, and can choose the wrong order."], "caution": "Some of these results are doubtful; see the notes after them.", "values": {"highest_mode_slope_cm-1_per_GPa": 2.1, "highest_mode_gruneisen_parameter": 2.56, "least_gruneisen_parameter_of_modes_from_50_cm-1": 2.5, "modes": [{"frequency_cm-1": 113, "symmetry": "T2u", "allowed_in": "neither Raman nor infrared", "gruneisen_parameter": 2.5, "slope_cm-1_per_GPa": 1.2, "kinetic_energy_and_motion": "Pt 100%"}, {"frequency_cm-1": 159, "symmetry": "T1u", "allowed_in": "infrared", "gruneisen_parameter": 2.8, "slope_cm-1_per_GPa": 1.8, "kinetic_energy_and_motion": "Co 71%, Pt 29%"}, {"frequency_cm-1": 198, "symmetry": "T1u", "allowed_in": "infrared", "gruneisen_parameter": 2.56, "slope_cm-1_per_GPa": 2.1, "kinetic_energy_and_motion": "Pt 81%, Co 19%"}], "bulk_modulus_GPa": 243}, "structure": {"cell": {"a": 3.871}, "sites": [["Co", "1a", 0, 0, 0], ["Pt", "3c", 0, 0.5, 0.5]], "relaxed_in": "r²SCAN", "starting_structure": "a measured one from the Crystallography Open Database"}, "ground_state": {"method": "r²SCAN", "program": "dft", "energy_above_hull_meV_per_atom": 0, "magnetic_order": "ferromagnetic"}, "notes_on_the_results": {"notes": ["If it's really a metal, free electrons largely hide the infrared lines.", "A separate calculation of its harmonic spectrum, by frozen waves, found no imaginary mode at its own wavevectors.", "The remaining notes are on the crystal's structure and ground state.", "Learned potentials relaxed some other structures of this formula and put them higher, and DFT didn't calculate them, so one may still be lower."]}, "run_times": {"this_property": ["r²SCAN relaxation in a fixed cell, 3 runs (4 atoms, 3,456 k-points, spin-polarised, 1 step): 8 to 33 s each on 16 vCPUs (AMD EPYC), summing to 50 s.", "r²SCAN finite-difference Γ-point phonons with their ground state, 3 runs (4 atoms, 3,456 k-points, spin-polarised): 67 s to 2.0 min each on 16 vCPUs (AMD EPYC), summing to 4.4 min.", "Together these used 83 vCPU-minutes."]}}